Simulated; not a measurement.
{"formula": "Ag2HgCl4", "space_group": "I-4", "property": "electric field gradients and quadrupole couplings", "method": {"name": "r²SCAN+rVV10", "program": "dft", "known_error": "These runs use's own PAW data, which differ from the ground state's."}, "notes": ["The gradients are for atoms at rest. Vzz is the tensor's principal value of largest size. A coupling is the size of eQVzz/h, for the isotope's tabulated quadrupole moment Q (Stone, IAEA, INDC(NDS)-0833, 2021). A site's number counts its element's sites in the structure's order.", "Spin–orbit coupling is left out, which can move the gradients at and beside Hg. In our tests it moved some heavy elements' by next to nothing, and Bi's in Bi₂Se₃ by over half.", "We haven't compared a gradient at Hg with measurement, so the known error doesn't cover it.", "The remaining notes are on the crystal's structure and ground state.", "r²SCAN+rVV10 puts Cu's and Ag's filled d levels too high, so such a compound's gap is typically 1 to 2 eV too narrow, and can close."], "caution": "The crystal's structure or ground state is in some doubt; see the notes after the results.", "structure": {"cell": {"a": 6.564, "c": 7.774}, "sites": [["Ag", "2a", 0, 0, 0], ["Ag", "2c", 0, 0.5, 0.25], ["Hg", "2b", 0, 0, 0.5], ["Cl", "8g", 0.2302, 0.2608, 0.6424]], "relaxed_in": "r²SCAN+rVV10", "starting_structure": "a calculated one from the Open Quantum Materials Database"}, "values": {"sites": {"Ag1": {"Vzz_1e21_V_per_m2": 9.02, "asymmetry": 0.0}, "Ag2": {"Vzz_1e21_V_per_m2": 9.57, "asymmetry": 0.0}, "Hg": {"Vzz_1e21_V_per_m2": 20.8, "asymmetry": 0.0, "Vzz_axis": "along c", "isotope": "201Hg", "quadrupole_coupling_size_MHz": 195, "highest_NQR_line_MHz": 97.4}, "Cl": {"Vzz_1e21_V_per_m2": 12.4, "asymmetry": 0.44, "isotope": "35Cl", "quadrupole_coupling_size_MHz": 24.5, "highest_NQR_line_MHz": 12.6}}}, "ground_state": {"method": "r²SCAN+rVV10", "program": "dft", "energy_above_hull_meV_per_atom": 71, "magnetic_order": "none"}, "notes_on_the_results": {"notes": ["The remaining notes are on the crystal's structure and ground state.", "The crystal's relaxation moved far from the starting structure."]}, "run_times": {"this_property": ["r²SCAN+rVV10 single point with electric field gradients (7 atoms, 6×6×6 k-mesh): 17 s on 4 vCPUs (Intel Xeon)."]}}